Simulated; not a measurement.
{"formula": "ZnCo2Te4", "space_group": "Fd-3m", "property": "lattice thermal conductivity", "of": {"temperature_K": 300}, "method": {"name": "the phonons' Boltzmann equation with three-phonon, four-phonon and isotope scattering but none by electrons, and wave-like tunnelling between branches, on forces from r²SCAN", "program": "The DFT code, phono3py 4.13 and FourPhonon 1.3, with our own scripts for the force constants", "known_error": "In our test on six metals, against the lattice's part in published calculations that have the electrons' scattering, three came within 15% and three were about 2 to 4 times too high, and four carbides and nitrides that we checked for their high values were 4 to 9 times too high."}, "notes": ["The crystal is taken as perfectly ordered, and any mixing of its elements on one kind of site, as in a solid solution, would usually lower the conductivity, and greatly if their masses differ widely.", "The conductivity is a mean over directions, for the perfect lattice as it is at 0 K, whether or not that survives to this temperature.", "The force constants were fitted to the forces in 44 randomly displaced supercells, without the long-range forces of Born charges, which need a gap.", "In r²SCAN the crystal has no gap, or one of under 0.1 eV. Heat that electrons carry, which is most of a good metal's, is left out, and so is their scattering of phonons. In our test, InAs, InSb and black phosphorus, whose calculated gaps are under 0.1 eV, came within 13% of their measured conductivities. Cu, TiC and θ-TaN came within 15% of the lattice's part in published calculations that have that scattering, but W was 4 times as high. Al was about 2 to 3.5 times as high as published even without it. TiN, HfN, TaC and NbC, which were checked for their high values, were 4 to 9 times as high as published lattice parts.", "The strongest bonds set the cubic forces' share, which says little of a loosely held atom.", "The carriers' medians are weighted by the heat that each mode carries, and that of the free path needn't be the product of the other two. These medians follow whichever modes still carry the heat, so more scattering can raise them.", "Branches are counted from the lowest at each wavevector.", "The phonons' mesh has 729 wavevectors, and a listed mode's share of the heat is that of all its equivalent wavevectors together. The modes nearest Γ also stand for the longer waves that the mesh misses, so their shares, and those of the lowest frequencies, depend on the mesh.", "Tunnelling between branches is in the conductivity, and is left out of the shares of the heat and of the medians.", "The heat capacity and the diffusivity too are the vibrations' alone.", "The supercells' electrons are smeared by 0.2 eV, which weakens any anomaly that comes from the Fermi surface.", "Wavevectors q are in the reciprocal axes of the conventional cell.", "The values leave out spin–orbit coupling.", "The remaining notes are on the crystal's structure and ground state.", "r²SCAN puts the magnetic metals Cr, Fe and Co too low in energy beside many of their compounds, so this crystal's energy above the hull may be too high."], "structure": {"origin_choice": 2, "cell": {"a": 10.902}, "sites": [["Zn", "8a", 0.125, 0.125, 0.125], ["Co", "16d", 0.5, 0.5, 0.5], ["Te", "32e", 0.2649, 0.2649, 0.2649]], "relaxed_in": "r²SCAN", "starting_structure": "a guess, made by putting other elements into another crystal's structure, and relaxing or resizing it with learned potentials"}, "values": {"conductivity_W_per_m_K": 9.8, "isotopically_pure_conductivity_W_per_m_K": 10, "conductivity_in_100_nm_grains_W_per_m_K": 4.5, "frequency_below_which_heat_is_carried_in_100_nm_grains_cm-1": {"50%": 54, "90%": 117}, "percent_of_heat_by_the_lowest_three_branches_in_100_nm_grains": 67, "lattice_thermal_diffusivity_mm2_per_s": 5.8, "isochoric_heat_capacity_MJ_per_m3_K": 1.7, "heat_carriers": {"median_free_path_nm": 130, "median_speed_km_per_s": 2.2, "median_lifetime_ps": 54, "percent_of_heat_capacity_that_carries_half_the_heat": 1.1}, "frequency_below_which_heat_is_carried_cm-1": {"50%": 41, "90%": 97}, "percent_of_heat_by_frequency_cm-1": {"0 to 20": 14, "20 to 40": 34, "40 to 60": 30, "60 to 80": 7, "80 to 100": 6, "100 to 120": 4, "over 120": 5}, "percent_of_heat_by_branch": {"1": 26, "2": 31, "3": 25, "4": 1, "5": 2, "6": 2, "7 to 42": 12}, "modes_that_carry_the_most_heat": [{"branch": 3, "at": "q = (1/9, 1/9, 1/9)", "equivalent_wavevectors": 8, "frequency_cm-1": 24, "speed_km_per_s": 4.1, "lifetime_ps": 150, "percent_of_heat": 6.5}, {"branch": 3, "at": "q = (1/3, 1/9, 1/9)", "equivalent_wavevectors": 24, "frequency_cm-1": 45, "speed_km_per_s": 3.8, "lifetime_ps": 54, "percent_of_heat": 4.3}, {"branch": 3, "at": "q = (2/9, 2/9, 0)", "equivalent_wavevectors": 12, "frequency_cm-1": 39, "speed_km_per_s": 3.8, "lifetime_ps": 80, "percent_of_heat": 3.6}, {"branch": 2, "at": "q = (2/9, 0, 0)", "equivalent_wavevectors": 6, "frequency_cm-1": 16, "speed_km_per_s": 2.3, "lifetime_ps": 340, "percent_of_heat": 3.4}, {"branch": 1, "at": "q = (2/9, 0, 0)", "equivalent_wavevectors": 6, "frequency_cm-1": 16, "speed_km_per_s": 2.3, "lifetime_ps": 340, "percent_of_heat": 3.4}, {"branch": 2, "at": "q = (1/9, 1/9, 1/9)", "equivalent_wavevectors": 8, "frequency_cm-1": 13, "speed_km_per_s": 2.1, "lifetime_ps": 270, "percent_of_heat": 3.1}, {"branch": 1, "at": "q = (1/9, 1/9, 1/9)", "equivalent_wavevectors": 8, "frequency_cm-1": 13, "speed_km_per_s": 2.1, "lifetime_ps": 270, "percent_of_heat": 3.1}, {"branch": 3, "at": "q = (2/9, 0, 0)", "equivalent_wavevectors": 6, "frequency_cm-1": 27, "speed_km_per_s": 3.9, "lifetime_ps": 96, "percent_of_heat": 2.6}], "heat_capacity_weighted_anharmonic_linewidth_percent_of_frequency": 0.65, "cubic_forces_at_classical_thermal_displacements_percent_of_harmonic": 16, "four_phonon_percent_of_heat_carrying_phonons_scattering": 4, "tunnelling_percent_of_conductivity": 1}, "ground_state": {"method": "r²SCAN", "program": "dft", "energy_above_hull_meV_per_atom": 71, "magnetic_order": "none"}, "notes_on_the_results": {"notes": ["The conductivity would be 5% higher without four-phonon scattering, and 1% lower in the relaxation-time approximation.", "Our own correction for the longest sound waves, which phono3py's mesh samples poorly, gives 11% of the conductivity.", "The grains' walls are taken to scatter every phonon. The conductivity in grains includes 0.14 W/(m K) of tunnelling, which was calculated again with the walls' scattering added to the modes' widths.", "By the fitted force constants, the lowest optical mode at Γ is 85 cm⁻¹, with 82% of its kinetic energy on Te and 18% on Co; and the lowest mode of the waves that double the cell, at L, is 45 cm⁻¹, moving the atoms mostly across the wavevector, with 76% of its kinetic energy on Te and 16% on Co. A mode can be low because its atoms are heavy, so these shares needn't show which atom is held most loosely.", "A separate calculation of its harmonic spectrum, by frozen waves, found no imaginary mode at its own wavevectors.", "The remaining notes are on the crystal's structure and ground state.", "Spin–orbit coupling takes the ground state's density of states at the Fermi level from 0.26 to 0.39 per eV per atom."]}, "run_times": {"this_property": ["Drawing of randomly displaced supercells: 1 s on 4 vCPUs (AMD EPYC).", "r²SCAN single point, 48 runs: from 32 s (56 atoms, 16 k-points) to 4.2 min (70 atoms, 36 k-points) on 16 vCPUs, summing to 62 min.", "phono3py and FourPhonon, phonon Boltzmann transport with three-phonon scattering and randomly sampled four-phonon processes, after a fit of force constants to given forces (14 atoms, 729 three-phonon q-points): 1.8 min on 16 vCPUs (AMD EPYC).", "Together these used 17 vCPU-hours."]}}